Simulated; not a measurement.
{"formula": "Ag4CdGe2S7", "space_group": "Cc", "property": "spontaneous polarisation and its reversal", "method": {"name": "r²SCAN, by the Berry phase along a path from a relaxed non-polar structure, at 0 K", "program": "The DFT code, with our own scripts for that structure, the path, the branch and the barrier", "known_error": "The error of these figures isn't known, since our tests against measurement counted no such run."}, "notes": ["Of six far references that were found, DFT was given only the two that a learned potential, PET-OMat, chose after relaxing each itself. No value here is the potential's.", "The search can miss a real ferroelectric, as in our tests it did NaNO₂, which reverses by turning its groups.", "The remaining notes are on the crystal's structure and ground state.", "r²SCAN puts Cu's and Ag's filled d levels too high, so such a compound's gap is typically 0.6 to 1.1 eV too narrow, and can close."], "caution": "Some of these results are doubtful; see the notes after them.", "structure": {"cell": {"a": 17.568, "b": 6.834, "c": 10.588, "beta": 93.36}, "sites": [["Ag", "4a", 0, 0.1178, 0], ["Ag", "4a", 0.0683, 0.2998, 0.3547], ["Ag", "4a", 0.2182, 0.3148, 0.0744], ["Ag", "4a", 0.2752, 0.1703, 0.4543], ["Cd", "4a", 0.4275, 0.1697, 0.1657], ["Ge", "4a", 0.138, 0.1799, 0.711], ["Ge", "4a", 0.349, 0.3279, 0.7849], ["S", "4a", 0.046, 0.3245, 0.8143], ["S", "4a", 0.1098, 0.1252, 0.1656], ["S", "4a", 0.1636, 0.3421, 0.5412], ["S", "4a", 0.2445, 0.1722, 0.8571], ["S", "4a", 0.3185, 0.3591, 0.2557], ["S", "4a", 0.3895, 0.1852, 0.6127], ["S", "4a", 0.4398, 0.2917, 0.9379]], "relaxed_in": "r²SCAN", "starting_structure": "a calculated one from the Materials Project"}, "values": {"spontaneous_polarisation_μC_per_cm2": null, "switching_barrier_upper_bound_meV_per_atom": null, "polar_well_depth_upper_bound_meV_per_atom": null, "ideal_switching_field_upper_bound_MV_per_cm": null}, "ground_state": {"method": "r²SCAN", "program": "dft", "energy_above_hull_meV_per_atom": 4, "magnetic_order": "none"}, "notes_on_the_results": {"notes": ["This run failed a check, so its figures are only in these notes, as calculated, and aren't given as values. The route that was found is so long and so high that it says little of the crystal's own polarisation.", "The polarisation came out as 60.1 μC/cm², along [−0.84 0 −1]. The polarisation is the change from the reference, a non-polar structure halfway to the reversed crystal, on the one branch that the Berry phase follows over 11 points of a path from there to the crystal, which are interpolated and not relaxed. It is the charge that this route carries, and one that moves other atoms, or turns whole molecules, can give another size or the opposite sign.", "Relaxed with its symmetry held, the reference has space group P-1, and came out 339 meV per atom above the crystal.", "With its own axes and origin, it has a = 7.144 Å, b = 8.57 Å, c = 11.483 Å, alpha = 81.97°, beta = 76.74° and gamma = 68.37°, with Ag at 2i (0.029, 0.3771, 0.7204), Ag at 2i (0.2276, 0.762, 0.6618), Ag at 2i (0.3984, 0.2582, 0.2519), Ag at 2i (0.4806, 0.5807, 0.1133), Cd at 1a (0, 0, 0), Cd at 1f (0.5, 0, 0.5), Ge at 1b (0, 0, 0.5), Ge at 1c (0, 0.5, 0), Ge at 1d (0.5, 0, 0), Ge at 1g (0, 0.5, 0.5), S at 2i (0.1198, 0.7044, 0.422), S at 2i (0.1387, 0.0572, 0.3197), S at 2i (0.144, 0.689, 0.0668), S at 2i (0.2099, 0.512, 0.8028), S at 2i (0.2808, 0.2673, 0.0665), S at 2i (0.3386, 0.019, 0.8505) and S at 2i (0.4112, 0.2964, 0.4582).", "From the reference to the crystal, the crystal's sites move along the polarisation by Ag1 +1.39, Ag2 +0.62, Ag3 +0.62, Ag4 +0.51, Cd +0.59, Ge1 +0.88, Ge2 +0.99, S1 +0.50, S2 −0.42, S3 +0.05, S4 +0.48, S5 −0.86, S6 +0.20 and S7 +0.05 Å, measured from the mean of the S atoms. The largest shift in any direction is 2.17 Å, of Ag.", "Barrier to reversal: at most 537 meV per atom, at 47% of the way from the crystal to the reference. The points between the two are interpolated and not relaxed, so the hump may be far smaller or absent on a better path, and another route could be easier. Without the hump, the barrier would be the reference's own height.", "Ideal switching field: at most 357 MV/cm, from the path's steepest slope of the energy against the polarisation, with the whole crystal turning over at once. Real crystals switch at far lower fields, by moving the walls between domains, if they don't break down first.", "The path has a gap at every point that was calculated, and the reference's is 0.34 eV.", "Another reference, in space group C2/c, lies 292 meV per atom above the crystal, so the polar well is at most that deep. It gives no polarisation, since it has no gap, or one under 0.15 eV, in r²SCAN (whose gaps are usually too narrow).", "The search found only far references, which take a large shear, or a shift of over 1.2 Å for some atom or 0.56 Å as a root mean square. A real crystal may well not switch by so long a route.", "A path with a barrier of over 300 meV per atom doesn't show that a field could reverse the crystal."]}, "run_times": {"this_property": ["The learned potential PET-OMat, screening of polarisation-switching paths (28 atoms, 6 paths): 44 s on 4 vCPUs (Intel Xeon).", "r²SCAN relaxation, 4 runs (28 atoms): from 36 s (80 k-points, 5 steps) to 81 s (24 k-points, 24 steps) on 16 vCPUs (AMD EPYC), summing to 3.6 min.", "r²SCAN single point, 2 runs (28 atoms): 31 s (80 k-points) and 32 s (192 k-points) on 16 vCPUs (AMD EPYC).", "r²SCAN single point with band energies, 3 runs (28 atoms, 48 k-points): from 34 s (bands at 44 k-points) to 51 s (bands at 142 k-points) on 16 vCPUs (AMD EPYC), summing to 2.0 min.", "r²SCAN single point with Berry-phase polarisation, 11 runs (28 atoms, 48 k-points): 2.5 to 3.6 min each on 16 vCPUs, summing to 33 min.", "Together these used 11 vCPU-hours."]}}